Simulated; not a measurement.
{"formula": "RbLa2Ti2NbO10", "space_group": "P4mm", "property": "spin–orbit splittings at the band edges", "method": {"name": "r²SCAN with spin–orbit coupling", "program": "dft", "known_error": "In our tests on 11 semiconductors with no atom heavier than tellurium, r²SCAN's split-off energies were typically 5% under the measured ones (in Carrier and Wei, arXiv:cond-mat/0403409), while its gaps are usually too narrow, and its spin splittings have had only one test against measurement (Sakano et al., arXiv:1205.3005)."}, "notes": ["The bands, and so the gap, were made self-consistent with spin–orbit coupling, with no atom moved.", "Coordinates of k are in the reciprocal axes of the conventional cell.", "The remaining notes are on the crystal's structure and ground state.", "The gap in r²SCAN is typically 20 to 30% too narrow, by our tests."], "structure": {"cell": {"a": 3.85, "c": 15.32}, "sites": [["Rb", "1a", 0, 0, 0], ["La", "1a", 0, 0, 0.3294], ["La", "1a", 0, 0, 0.6155], ["Ti", "1b", 0.5, 0.5, 0.1942], ["Ti", "1b", 0.5, 0.5, 0.4827], ["Nb", "1b", 0.5, 0.5, 0.77], ["O", "1b", 0.5, 0.5, 0.0845], ["O", "1b", 0.5, 0.5, 0.3615], ["O", "1b", 0.5, 0.5, 0.6146], ["O", "1b", 0.5, 0.5, 0.8845], ["O", "2c", 0.5, 0, 0.2306], ["O", "2c", 0.5, 0, 0.4924], ["O", "2c", 0.5, 0, 0.7374]], "relaxed_in": "r²SCAN", "starting_structure": "a calculated one from the Materials Project"}, "values": {"r²SCAN_gap_without_the_coupling_eV": 2.31, "r²SCAN_gap_with_the_coupling_eV": 2.31, "valence_top_at": "A", "conduction_bottom_at": "near k = (0, 0, 0.08)", "valence_spin_splitting_meV": 0, "valence_spin_splitting_coefficient_α_eV_Å": "under 0.05", "conduction_spin_splitting_meV": 0, "conduction_spin_splitting_coefficient_α_eV_Å": "under 0.05"}, "ground_state": {"method": "r²SCAN", "program": "dft", "energy_above_hull_meV_per_atom": 18, "magnetic_order": "none"}, "notes_on_the_results": {"notes": ["Without the coupling, neither edge is a threefold level that lies clear of the other bands, so no split-off energy is given.", "Spins at the valence edge: the band's two branches lie within 1 meV of each other. Near A they have no splitting that is linear in k, or one with a coefficient under 0.05 eV Å. The fit gives about 0.005, which is too small to be resolved here.", "Spins at the conduction edge: the band's two branches lie within 1 meV of each other. Near Γ they have no splitting that is linear in k, or one with a coefficient under 0.05 eV Å. The fit gives about 0.006, which is too small to be resolved here."]}, "run_times": {"this_property": ["r²SCAN+SOC single point with band energies (16 atoms, 36 k-points, with a search for the band edges over many further k-points): 62 s on 16 vCPUs (Intel Xeon)."]}}